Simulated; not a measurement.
{"material": "amorphous SiO₂/largely crystalline HfO₂ with an oxide layer of 75% Ga and 25% Sc", "family": "dipole layers between amorphous silica and largely crystalline hafnia", "design": {"dopant": "Sc", "codopant": "Ga", "share": 75}, "added_cations_1e14_per_cm2": {"Ga": 5.44, "Sc": 1.81}, "method": "Learned potentials made this structure. NEP89 quenched the two films, and PET-MAD relaxed them, and then, with every mass set to 25 u, melted the middle of the stack at 5000 K, held it at 3200 K for 4.5 ps, cooled it to 1400 K in 9 ps and then to 100 K, and relaxed it. r²SCAN at 500 eV (PAW, Γ point, dipole correction) then relaxed it for up to 12 steps, towards 0.12 eV/Å. Atoms tagged 0 stayed where the potentials put them, and those tagged 2 moved as one body. The undoped stacks' and crystalline oxides' values were calculated beforehand in the DFT code, with the same PAW files. A threshold shift is the vacuum step of a blank, which is the same stack with a layer of HfO₂, less this stack's.", "check_against_measurements": "This method missed its check: for six elements, differences between mean shifts were 0.32 V off, where 0.25 was allowed and predicting no change gives 0.44. That supports a large change's direction, and not its size. The other quantities are unchecked. No measured shift was compared for Ga. Measured with Sc alone, in other stacks: −0.05 V for a whole film of its oxide, with fixed charge taken out (Adachi et al., ECS Transactions 11(4), 157, 2007).", "limits": "There is no silicon channel, gate metal or fixed charge, and the layer was put at the interface by hand. The potentials have no explicit long-range electrostatics. PET-MAD's energies favour large dipoles more than r²SCAN's do, so it probably exaggerates differences between layers. The slab's free faces can set its gap. The melt's height is fixed by an assumed volume for each oxide, which the added thickness mostly repeats.", "note": "This is one small glass. Its step scatters from glass to glass by 0.6 to 1.2 V, depending on the layer, so only the mean of many is a prediction. A state's shares are as the DFT code divides it among the atoms, and another division would give other shares.", "zero_of_the_shifts": "The blank only adds HfO₂ to HfO₂, which should shift nothing, yet its vacuum step lies 0.26 ± 0.05 V from that of the stack with no layer, for an unknown cause. So the zero of these shifts is unsure by about that much, and those from the blank were mostly more negative than the measured ones.", "threshold_shift_of_all_cells_V": {"mean": 0.043, "standard_error": 0.068, "cells": 127, "mean_from_the_stack_with_no_layer": 0.308}, "r2SCAN": {"vacuum_step_hafnia_less_silica_eV": -2.959, "slab_gap_eV": 3.578, "highest_filled_state_shares": {"Si": 0.02, "O": 0.95, "Hf": 0.01, "Ga": 0.01, "Sc": 0.01}, "lowest_empty_state_shares": {"Si": 0.0, "O": 0.4, "Hf": 0.58, "Ga": 0.02, "Sc": 0.0}, "threshold_shift_V": 1.164, "largest_force_left_eV_per_angstrom": 0.109, "dopants": {"Ga": {"effective_coordination_number": 4.23, "oxygen_bond_angstrom": 1.884, "share_of_its_oxygens_on_Si": 0.2, "share_of_its_oxygens_on_Hf": 0.72}, "Sc": {"effective_coordination_number": 5.05, "oxygen_bond_angstrom": 2.087, "share_of_its_oxygens_on_Si": 0.44, "share_of_its_oxygens_on_Hf": 0.33}}, "Si_O_Si_bridges": 44, "oxygens_on_one_Si": 8, "O_O_bonds": 0}, "structure_from_the_learned_potentials": {"cell_angstrom": [10.5, 10.5, 28.0], "elements": "Si O O Si O O Si O O O O O O O O O O O Si Si O Si O O O O Si Si O O Si O O Si Si O Si O Si Si O O O O Si Si O O O O O O O Si Si O O O Si Si Si O O Si O O O Si O O O Si O O O O Hf O O O O Hf O O O O Hf O O O O O O Hf O Hf O O Hf O O O O Hf Hf Hf Hf Hf O Hf Hf Hf Hf O Hf Hf Hf O Hf O O O O Hf O Hf O O O O O O O O O O Hf O O Hf O Hf O O O O O Ga O O Ga O O O Sc O Sc O Ga O Ga O Ga Ga", "tags": "00100110100011011001000010011011101100100111100001101101110010010111010111121121111211222212122221221222112121112122112211122111221212221122211211111111111111111111", "positions_angstrom": [[9.808, 4.388, 5.903], [6.827, 3.411, 7.697], [9.67, 6.887, 12.008], [0.954, 9.727, 6.35], [6.502, 7.398, 5.354], [4.964, 6.931, 9.792], [2.936, 4.457, 9.061], [2.878, 5.903, 8.259], [8.653, 7.517, 9.684], [0.759, 0.532, 5.365], [5.803, 4.938, 5.906], [9.678, 7.114, 7.358], [5.048, 5.74, 12.102], [3.518, 1.883, 11.608], [9.866, 4.404, 7.518], [3.032, 8.388, 9.0], [8.656, 1.753, 11.692], [4.779, 7.23, 7.192], [6.358, 0.833, 6.338], [8.728, 0.238, 11.049], [8.28, 4.0, 5.509], [10.03, 7.358, 5.795], [0.396, 3.266, 5.41], [7.738, 0.859, 7.237], [6.378, 4.407, 10.197], [0.888, 8.255, 5.669], [6.811, 3.658, 6.1], [10.035, 7.004, 10.398], [2.164, 10.002, 10.962], [4.859, 0.7, 7.054], [0.027, 4.215, 8.932], [3.104, 7.553, 11.494], [3.066, 8.472, 15.886], [3.263, 0.778, 7.489], [5.824, 3.396, 9.026], [2.884, 4.546, 10.678], [3.914, 7.117, 8.535], [10.159, 9.804, 7.372], [5.903, 9.87, 12.012], [6.037, 6.415, 6.55], [4.265, 3.652, 8.516], [9.778, 4.136, 12.215], [5.64, 1.966, 9.775], [1.541, 3.729, 8.676], [4.677, 7.151, 11.399], [0.844, 1.93, 6.215], [7.196, 6.24, 7.708], [6.655, 10.052, 5.357], [10.175, 5.834, 5.228], [0.808, 2.174, 11.611], [10.44, 5.568, 9.814], [2.39, 1.992, 6.778], [0.763, 7.977, 10.217], [4.28, 1.211, 10.34], [7.415, 8.677, 5.752], [9.926, 10.009, 11.849], [9.668, 3.148, 9.776], [3.277, 1.014, 9.074], [9.21, 0.554, 7.884], [8.287, 7.394, 8.127], [9.837, 2.8, 11.334], [6.299, 2.237, 5.494], [8.869, 8.301, 5.107], [2.277, 8.508, 10.444], [10.222, 1.77, 7.415], [7.564, 5.429, 12.458], [7.403, 9.921, 11.396], [6.247, 4.674, 11.822], [7.6, 8.695, 7.394], [9.016, 0.356, 9.467], [2.43, 9.941, 7.018], [9.134, 5.504, 12.761], [4.849, 5.147, 16.968], [5.555, 8.286, 12.188], [6.354, 5.482, 19.246], [6.359, 8.739, 22.881], [4.108, 6.692, 15.764], [1.05, 10.022, 17.28], [2.86, 8.742, 22.883], [5.016, 2.73, 15.238], [9.765, 10.292, 19.217], [9.61, 9.08, 17.349], [4.873, 10.302, 10.848], [4.605, 6.336, 20.879], [0.644, 5.08, 17.071], [9.964, 7.504, 18.621], [4.603, 2.339, 22.455], [9.857, 6.3, 22.84], [1.107, 9.061, 21.07], [2.857, 3.487, 22.893], [10.367, 8.352, 15.682], [6.354, 1.046, 22.826], [6.018, 3.301, 12.581], [2.857, 10.176, 21.35], [1.099, 1.091, 20.87], [6.359, 10.177, 21.353], [4.603, 1.086, 20.87], [4.302, 0.085, 17.003], [9.858, 10.18, 21.356], [9.859, 8.744, 22.888], [9.718, 5.065, 19.23], [4.608, 9.059, 21.064], [8.107, 1.09, 20.874], [4.609, 7.593, 22.46], [9.581, 3.74, 17.569], [3.509, 1.656, 16.011], [1.104, 2.338, 22.46], [4.472, 6.098, 18.753], [6.352, 3.487, 22.883], [1.082, 6.195, 18.719], [8.138, 6.354, 18.647], [6.369, 3.552, 16.708], [8.11, 7.593, 22.46], [8.7, 0.376, 16.955], [6.355, 4.927, 21.359], [2.856, 4.928, 21.366], [4.79, 0.951, 18.794], [4.844, 7.71, 17.609], [1.108, 7.595, 22.465], [9.855, 1.048, 22.831], [2.991, 10.323, 19.203], [10.175, 2.292, 18.75], [7.948, 8.95, 14.491], [9.857, 4.93, 21.366], [8.11, 6.339, 20.878], [0.889, 4.676, 14.949], [7.744, 2.678, 17.959], [7.793, 7.885, 17.28], [8.108, 3.813, 21.073], [8.111, 9.062, 21.068], [2.533, 7.501, 18.477], [2.857, 6.3, 22.836], [1.238, 8.975, 13.409], [2.853, 1.045, 22.821], [1.106, 3.814, 21.078], [6.36, 6.297, 22.831], [1.494, 9.534, 15.238], [7.965, 5.033, 17.104], [4.602, 3.81, 21.068], [8.105, 2.341, 22.46], [9.854, 3.49, 22.892], [1.124, 0.945, 18.702], [2.797, 5.06, 19.259], [1.103, 6.341, 20.882], [5.807, 6.889, 14.873], [6.525, 0.143, 19.164], [5.067, 2.605, 17.873], [9.113, 1.426, 15.404], [5.824, 0.334, 13.321], [7.495, 2.374, 15.148], [8.284, 1.054, 18.782], [10.202, 0.313, 14.455], [10.167, 3.005, 15.783], [2.334, 2.05, 17.553], [9.65, 8.891, 13.579], [1.884, 3.663, 13.62], [1.324, 0.31, 12.438], [9.774, 5.658, 14.238], [3.38, 8.974, 17.698], [2.497, 5.806, 15.14], [2.398, 3.296, 11.912], [2.475, 0.742, 14.647], [6.16, 2.045, 13.833], [7.098, 7.873, 15.558]]}, "structure_after_r2SCAN": {"cell_angstrom": [10.5, 10.5, 28.0], "elements": "Si O O Si O O Si O O O O O O O O O O O Si Si O Si O O O O Si Si O O Si O O Si Si O Si O Si Si O O O O Si Si O O O O O O O Si Si O O O Si Si Si O O Si O O O Si O O O Si O O O O Hf O O O O Hf O O O O Hf O O O O O O Hf O Hf O O Hf O O O O Hf Hf Hf Hf Hf O Hf Hf Hf Hf O Hf Hf Hf O Hf O O O O Hf O Hf O O O O O O O O O O Hf O O Hf O Hf O O O O O Ga O O Ga O O O Sc O Sc O Ga O Ga O Ga Ga", "tags": "00100110100011011001000010011011101100100111100001101101110010010111010111121121111211222212122221221222112121112122112211122111221212221122211211111111111111111111", "positions_angstrom": [[9.808, 4.388, 5.903], [6.827, 3.411, 7.697], [9.731, 6.749, 11.973], [0.954, 9.727, 6.35], [6.502, 7.398, 5.354], [4.979, 6.815, 9.756], [2.934, 4.447, 9.054], [2.878, 5.903, 8.259], [8.688, 7.491, 9.686], [0.759, 0.532, 5.365], [5.803, 4.938, 5.906], [9.678, 7.114, 7.358], [5.099, 5.596, 12.084], [3.732, 1.808, 11.57], [9.866, 4.404, 7.518], [3.081, 8.392, 9.041], [8.769, 1.641, 11.722], [4.779, 7.23, 7.192], [6.358, 0.833, 6.338], [8.76, 0.143, 11.021], [8.28, 4.0, 5.509], [10.03, 7.358, 5.795], [0.396, 3.266, 5.41], [7.738, 0.859, 7.237], [6.407, 4.318, 10.173], [0.888, 8.255, 5.669], [6.811, 3.658, 6.1], [10.079, 6.948, 10.354], [2.282, 9.91, 11.062], [4.859, 0.7, 7.054], [0.04, 4.165, 8.909], [3.132, 7.395, 11.476], [3.194, 8.016, 15.581], [3.263, 0.778, 7.489], [5.823, 3.351, 8.992], [2.87, 4.469, 10.682], [3.914, 7.117, 8.535], [10.159, 9.804, 7.372], [5.916, 9.708, 11.912], [6.037, 6.415, 6.55], [4.265, 3.652, 8.516], [9.984, 3.992, 12.223], [5.697, 1.883, 9.67], [1.554, 3.698, 8.653], [4.7, 6.989, 11.355], [0.844, 1.93, 6.215], [7.196, 6.24, 7.708], [6.655, 10.052, 5.357], [10.175, 5.834, 5.228], [0.904, 2.005, 11.474], [10.471, 5.509, 9.801], [2.39, 1.992, 6.778], [0.813, 7.918, 10.205], [4.373, 1.107, 10.265], [7.415, 8.677, 5.752], [9.965, 9.842, 11.718], [9.682, 3.099, 9.767], [3.275, 0.978, 9.078], [9.21, 0.554, 7.884], [8.287, 7.394, 8.127], [9.943, 2.674, 11.285], [6.299, 2.237, 5.494], [8.869, 8.301, 5.107], [2.323, 8.434, 10.488], [10.222, 1.77, 7.415], [7.678, 5.255, 12.357], [7.447, 9.827, 11.396], [6.31, 4.543, 11.786], [7.6, 8.695, 7.394], [8.994, 0.343, 9.454], [2.43, 9.941, 7.018], [9.23, 5.341, 12.707], [4.93, 4.71, 16.78], [5.585, 8.133, 12.111], [6.48, 5.025, 19.012], [6.51, 8.239, 22.65], [4.235, 6.238, 15.523], [1.244, 9.436, 17.114], [3.012, 8.242, 22.652], [5.03, 2.404, 15.105], [9.913, 9.77, 19.002], [9.715, 8.599, 17.145], [4.972, 10.17, 10.693], [4.757, 5.836, 20.647], [0.772, 4.554, 16.87], [10.108, 6.993, 18.371], [4.755, 1.839, 22.223], [10.009, 5.8, 22.608], [1.259, 8.561, 20.838], [3.009, 2.987, 22.661], [10.39, 7.999, 15.422], [6.506, 0.546, 22.594], [6.126, 3.182, 12.569], [3.009, 9.676, 21.118], [1.251, 0.591, 20.638], [6.511, 9.677, 21.121], [4.755, 0.586, 20.638], [4.321, -0.331, 16.753], [10.01, 9.681, 21.124], [10.01, 8.244, 22.656], [9.855, 4.562, 19.011], [4.76, 8.559, 20.832], [8.259, 0.59, 20.642], [4.761, 7.093, 22.228], [9.675, 3.242, 17.37], [3.527, 1.278, 15.784], [1.256, 1.839, 22.228], [4.586, 5.678, 18.52], [6.504, 2.987, 22.651], [1.218, 5.687, 18.492], [8.272, 5.871, 18.412], [6.438, 3.119, 16.561], [8.262, 7.093, 22.229], [8.846, -0.076, 16.755], [6.507, 4.427, 21.127], [3.008, 4.428, 21.134], [4.944, 0.425, 18.542], [4.919, 7.293, 17.364], [1.26, 7.095, 22.233], [10.007, 0.548, 22.599], [3.123, 9.851, 18.988], [10.216, 1.739, 18.536], [7.938, 8.559, 14.245], [10.009, 4.43, 21.135], [8.262, 5.839, 20.646], [0.924, 4.315, 14.771], [7.815, 2.22, 17.794], [7.93, 7.41, 17.058], [8.26, 3.313, 20.841], [8.263, 8.562, 20.836], [2.636, 7.01, 18.21], [3.009, 5.8, 22.604], [1.23, 8.633, 13.18], [3.005, 0.545, 22.589], [1.258, 3.314, 20.846], [6.512, 5.797, 22.599], [1.594, 9.049, 14.994], [8.094, 4.555, 16.898], [4.754, 3.31, 20.836], [8.257, 1.841, 22.228], [10.006, 2.99, 22.66], [1.236, 0.433, 18.475], [2.944, 4.589, 19.04], [1.255, 5.842, 20.65], [5.994, 6.313, 14.722], [6.683, -0.37, 18.929], [5.127, 2.124, 17.708], [9.141, 1.027, 15.213], [5.752, 0.118, 13.244], [7.509, 1.97, 15.032], [8.44, 0.599, 18.566], [10.27, -0.021, 14.26], [10.185, 2.606, 15.551], [2.306, 1.61, 17.3], [9.662, 8.608, 13.355], [2.007, 3.184, 13.606], [1.278, 0.173, 12.462], [9.813, 5.455, 14.208], [3.395, 8.532, 17.408], [2.555, 5.415, 14.973], [2.5, 3.103, 11.832], [2.499, 0.308, 14.456], [6.164, 1.812, 13.685], [7.238, 7.402, 15.325]]}, "run_times": ["melt and quench of 2 cells with the learned potential PET-MAD, 64 runs (164 atoms): 2,055 to 5,384 s each on 4 vCPUs (AMD EPYC, Intel Xeon).", "r²SCAN relaxation, 128 runs (164 atoms): 103 to 858 s each on 16 vCPUs (AMD EPYC, Intel Xeon).", "HSE06 single point, 4 runs (164 atoms): 388 to 704 s each on 16 vCPUs (AMD EPYC, Intel Xeon)."]}